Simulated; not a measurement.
{"material": "amorphous SiO₂/largely crystalline HfO₂ with an oxide layer of 50% Ac and 50% Tl, at 3.6×10¹⁴ cations/cm²", "family": "thinner and thicker dipole layers between amorphous silica and largely crystalline hafnia", "design": {"dopant": "Ac", "codopant": "Tl", "share": 50, "cations": 4}, "added_cations_1e14_per_cm2": {"Ac": 1.81, "Tl": 1.81}, "method": "Learned potentials made this structure. NEP89 quenched the two films, and PET-MAD relaxed them, and then, with every mass set to 25 u, melted the middle of the stack at 5000 K, held it at 3200 K for 4.5 ps, cooled it to 1400 K in 9 ps and then to 100 K, and relaxed it. r²SCAN at 500 eV (PAW, Γ point, dipole correction) then relaxed it for up to 12 steps, towards 0.12 eV/Å. Atoms tagged 0 stayed where the potentials put them, and those tagged 2 moved as one body. The undoped stacks' and crystalline oxides' values were calculated beforehand in the DFT code, with the same PAW files. A threshold shift is the vacuum step of a blank, which is the same stack with a layer of HfO₂, less this stack's. The blank's layer has as many cations as this one. What HSE06 adds to the blank is taken from a blank with eight. No cell was tested for whether bonds still join the silica to the hafnia.", "check_against_measurements": "At this dose the method failed its check. With La, Al and Y, mean shifts from the blank were 0.165 V off, where predicting no shift gives 0.166, though the three came out in the measured order. From the stack with no layer, which wasn't the check's zero, they were 0.05 V off. The measured values were interpolated or scaled from other doses, and the other elements and quantities are unchecked at this one. No measured shift was compared for Ac. No measured shift was compared for Tl.", "limits": "There is no silicon channel, gate metal or fixed charge, and the layer was put at the interface by hand. The potentials have no explicit long-range electrostatics. PET-MAD's energies favour large dipoles more than r²SCAN's do, so it probably exaggerates differences between layers. The slab's free faces can set its gap. The melt's height is fixed by an assumed volume for each oxide, which the added thickness mostly repeats.", "note": "This is one small glass. Its step scatters from glass to glass by 0.6 to 1.2 V, depending on the layer, so only the mean of many is a prediction. A state's shares are as the DFT code divides it among the atoms, and another division would give other shares.", "zero_of_the_shifts": "The blank only adds HfO₂ to HfO₂, which should shift nothing, yet its vacuum step lies 0.21 ± 0.05 V from that of the stack with no layer, for an unknown cause. So the zero of these shifts is unsure by about that much, and those from the blank were mostly more negative than the measured ones.", "threshold_shift_of_all_cells_V": {"mean": -0.551, "standard_error": 0.073, "cells": 127, "mean_from_the_stack_with_no_layer": -0.332}, "r2SCAN": {"vacuum_step_hafnia_less_silica_eV": -1.724, "slab_gap_eV": 3.871, "highest_filled_state_shares": {"Si": 0.03, "O": 0.87, "Hf": 0.0, "Tl": 0.1, "Ac": 0.0}, "lowest_empty_state_shares": {"Si": 0.0, "O": 0.39, "Hf": 0.61, "Tl": 0.0, "Ac": 0.0}, "threshold_shift_V": 0.28, "largest_force_left_eV_per_angstrom": 0.087, "dopants": {"Ac": {"effective_coordination_number": 5.64, "oxygen_bond_angstrom": 2.512, "share_of_its_oxygens_on_Si": 0.54, "share_of_its_oxygens_on_Hf": 0.77}, "Tl": {"effective_coordination_number": 2.64, "oxygen_bond_angstrom": 2.605, "share_of_its_oxygens_on_Si": 1.0, "share_of_its_oxygens_on_Hf": 0.17}}, "Si_O_Si_bridges": 42, "oxygens_on_one_Si": 12, "O_O_bonds": 0}, "structure_from_the_learned_potentials": {"cell_angstrom": [10.5, 10.5, 28.0], "elements": "Si O O O O O O Si O Si O O Si O Si Si O O O O O O O Si O Si Si Si O Si O O Si O Si O O O Si Si O O O O O O Si Si O O O O O O Si Si O O O O O Si Si O O O O Si O Si O Si Hf O O Hf O O Hf Hf Hf O O Hf O O Hf O O O O O O Hf Hf O O Hf O O O O O O O O Hf O O Hf O O Hf Hf O O Hf O O O O O O Hf O Hf O O O Hf O O O Hf Hf Hf Hf O O O O O Hf Hf Tl Tl Ac O O O Ac O", "tags": "11101010101011101001100101010110001111101001011000011100110100110100000121111222111222112121221211121112111222122122121122212111121221212121222211111111", "positions_angstrom": [[4.413, 6.06, 13.864], [2.636, 10.244, 11.097], [9.893, 5.389, 13.08], [4.388, 4.452, 6.086], [1.357, 5.491, 11.102], [7.135, 4.186, 6.019], [9.318, 1.272, 10.502], [8.097, 5.47, 6.395], [2.599, 3.038, 14.189], [2.338, 1.19, 5.83], [6.644, 1.084, 9.821], [5.652, 2.505, 7.463], [5.092, 7.166, 9.57], [6.571, 6.578, 10.011], [10.374, 5.74, 14.581], [0.326, 8.301, 8.455], [7.943, 9.422, 10.994], [5.387, 7.601, 8.064], [7.51, 8.94, 6.997], [3.83, 1.625, 12.41], [3.623, 5.52, 12.55], [2.685, 3.723, 7.798], [7.8, 0.941, 7.588], [0.014, 2.371, 10.58], [9.202, 10.196, 5.442], [3.861, 2.071, 14.003], [0.176, 9.542, 5.773], [10.273, 5.379, 11.498], [9.549, 5.746, 5.694], [2.742, 1.338, 11.24], [9.247, 6.507, 10.899], [5.148, 8.707, 5.802], [6.307, 1.23, 8.235], [0.181, 9.492, 7.387], [2.831, 8.792, 10.448], [4.25, 7.591, 14.277], [9.626, 8.47, 9.456], [3.859, 6.119, 10.012], [7.272, 5.26, 9.181], [5.132, 10.328, 6.058], [9.349, 6.744, 15.299], [1.743, 5.409, 5.858], [5.978, 4.854, 8.3], [9.921, 3.793, 11.157], [0.517, 6.892, 7.665], [3.229, 1.954, 9.8], [2.824, 6.174, 11.299], [0.481, 6.482, 6.091], [0.49, 7.967, 5.306], [2.345, 2.781, 5.373], [3.814, 0.568, 5.513], [4.442, 8.568, 10.169], [1.786, 8.547, 9.233], [7.48, 4.158, 10.292], [2.765, 4.144, 6.228], [6.256, 7.944, 6.733], [5.95, 5.52, 13.804], [7.416, 1.258, 12.277], [8.501, 5.274, 7.97], [1.231, 1.865, 11.59], [6.557, 0.323, 5.395], [7.849, 10.387, 6.326], [7.846, 0.576, 10.883], [10.102, 8.575, 12.245], [1.267, 0.123, 5.201], [0.775, 2.591, 9.18], [5.297, 0.058, 7.684], [2.272, 2.344, 8.544], [1.971, 1.234, 7.414], [5.749, 4.013, 6.909], [7.004, 6.656, 6.114], [9.204, 8.258, 11.006], [9.965, 2.198, 22.364], [7.233, 7.388, 19.046], [7.122, 4.013, 19.229], [0.771, 5.618, 18.698], [9.949, 0.6, 18.71], [3.567, 3.947, 22.791], [2.124, 7.446, 21.269], [4.715, 5.695, 22.357], [2.038, 4.201, 15.663], [4.714, 7.181, 18.424], [7.155, 9.061, 16.99], [9.963, 5.697, 22.372], [5.965, 5.696, 20.772], [6.007, 0.445, 22.738], [0.829, 2.236, 18.658], [1.788, 3.91, 19.254], [8.815, 7.448, 22.799], [5.268, 2.844, 14.3], [8.818, 0.454, 22.799], [2.014, 0.486, 19.059], [8.816, 3.946, 22.794], [4.714, 9.193, 22.362], [0.741, 9.38, 18.597], [0.714, 9.191, 20.787], [7.755, 3.786, 14.955], [9.067, 2.935, 16.208], [10.478, 4.211, 15.312], [0.758, 3.949, 22.737], [3.952, 5.205, 15.253], [5.286, 4.045, 17.49], [9.947, 3.451, 17.928], [3.242, 9.194, 20.975], [9.524, 6.148, 18.09], [2.065, 5.496, 17.219], [3.173, 0.637, 16.983], [8.494, 2.198, 20.975], [0.758, 0.447, 22.737], [7.38, 7.448, 21.265], [9.445, 1.051, 15.922], [3.567, 7.445, 22.79], [9.966, 9.197, 22.374], [6.044, 5.667, 18.596], [8.493, 9.2, 20.988], [3.239, 5.696, 20.974], [8.454, 0.143, 17.433], [0.721, 2.196, 20.782], [4.398, 1.595, 18.162], [6.992, 0.339, 19.041], [0.713, 5.7, 20.785], [3.246, 2.194, 20.98], [6.008, 3.952, 22.737], [6.108, 2.322, 18.616], [3.567, 0.444, 22.793], [5.847, 8.955, 18.576], [1.893, 2.391, 16.872], [7.427, 2.034, 17.128], [1.795, 9.57, 16.896], [7.381, 0.448, 21.271], [1.587, 7.504, 19.024], [8.492, 5.699, 20.984], [6.007, 7.442, 22.733], [8.432, 7.282, 16.984], [7.378, 3.949, 21.265], [5.942, 4.376, 15.582], [4.714, 2.196, 22.37], [9.644, 8.892, 17.466], [5.968, 2.202, 20.787], [6.814, 5.986, 16.705], [0.757, 7.448, 22.747], [5.968, 9.192, 20.78], [2.129, 3.945, 21.264], [2.13, 0.444, 21.266], [0.573, 10.095, 13.662], [5.758, 9.564, 13.591], [3.155, 7.552, 16.491], [2.512, 7.727, 11.631], [4.435, 9.552, 17.325], [1.448, 6.064, 14.704], [7.2, 3.584, 12.456], [3.737, 0.81, 15.035]]}, "structure_after_r2SCAN": {"cell_angstrom": [10.5, 10.5, 28.0], "elements": "Si O O O O O O Si O Si O O Si O Si Si O O O O O O O Si O Si Si Si O Si O O Si O Si O O O Si Si O O O O O O Si Si O O O O O O Si Si O O O O O Si Si O O O O Si O Si O Si Hf O O Hf O O Hf Hf Hf O O Hf O O Hf O O O O O O Hf Hf O O Hf O O O O O O O O Hf O O Hf O O Hf Hf O O Hf O O O O O O Hf O Hf O O O Hf O O O Hf Hf Hf Hf O O O O O Hf Hf Tl Tl Ac O O O Ac O", "tags": "11101010101011101001100101010110001111101001011000011100110100110100000121111222111222112121221211121112111222122122121122212111121221212121222211111111", "positions_angstrom": [[4.42, 5.991, 13.822], [2.661, 10.197, 11.109], [9.923, 5.379, 13.05], [4.388, 4.452, 6.086], [1.359, 5.429, 11.055], [7.135, 4.186, 6.019], [9.315, 1.223, 10.482], [8.097, 5.47, 6.395], [2.617, 2.979, 14.163], [2.338, 1.19, 5.83], [6.647, 1.046, 9.819], [5.652, 2.505, 7.463], [5.099, 7.134, 9.562], [6.586, 6.566, 10.001], [10.408, 5.699, 14.552], [0.326, 8.301, 8.455], [7.934, 9.352, 10.971], [5.387, 7.601, 8.064], [7.51, 8.94, 6.997], [3.846, 1.585, 12.389], [3.616, 5.452, 12.515], [2.685, 3.723, 7.798], [7.8, 0.941, 7.588], [0.013, 2.321, 10.577], [9.202, 10.196, 5.442], [3.884, 2.017, 13.986], [0.176, 9.542, 5.773], [10.278, 5.328, 11.468], [9.549, 5.746, 5.694], [2.744, 1.294, 11.232], [9.264, 6.466, 10.865], [5.148, 8.707, 5.802], [6.307, 1.23, 8.235], [0.181, 9.492, 7.387], [2.835, 8.749, 10.446], [4.262, 7.527, 14.212], [9.623, 8.456, 9.445], [3.866, 6.084, 9.988], [7.284, 5.242, 9.18], [5.132, 10.328, 6.058], [9.386, 6.703, 15.28], [1.743, 5.409, 5.858], [5.978, 4.854, 8.3], [9.926, 3.733, 11.176], [0.517, 6.892, 7.665], [3.226, 1.926, 9.795], [2.821, 6.118, 11.27], [0.481, 6.482, 6.091], [0.49, 7.967, 5.306], [2.345, 2.781, 5.373], [3.814, 0.568, 5.513], [4.449, 8.524, 10.189], [1.786, 8.541, 9.229], [7.511, 4.123, 10.261], [2.765, 4.144, 6.228], [6.256, 7.944, 6.733], [5.958, 5.447, 13.761], [7.424, 1.142, 12.28], [8.501, 5.274, 7.97], [1.223, 1.79, 11.58], [6.557, 0.323, 5.395], [7.849, 10.387, 6.326], [7.851, 0.509, 10.868], [10.1, 8.534, 12.221], [1.267, 0.123, 5.201], [0.777, 2.586, 9.186], [5.297, 0.058, 7.684], [2.272, 2.344, 8.544], [1.971, 1.234, 7.414], [5.749, 4.013, 6.909], [7.004, 6.656, 6.114], [9.199, 8.202, 10.985], [9.963, 2.133, 22.335], [7.251, 7.323, 19.016], [7.131, 3.954, 19.21], [0.775, 5.546, 18.664], [9.97, 0.551, 18.663], [3.565, 3.882, 22.762], [2.123, 7.381, 21.24], [4.714, 5.63, 22.328], [2.054, 4.137, 15.636], [4.743, 7.113, 18.379], [7.169, 9.003, 16.956], [9.962, 5.632, 22.343], [5.963, 5.631, 20.743], [6.005, 0.38, 22.709], [0.855, 2.181, 18.622], [1.809, 3.843, 19.232], [8.814, 7.384, 22.77], [5.29, 2.78, 14.289], [8.817, 0.389, 22.77], [2.034, 0.428, 19.036], [8.815, 3.881, 22.765], [4.712, 9.128, 22.333], [0.754, 9.322, 18.563], [0.713, 9.126, 20.758], [7.781, 3.722, 14.947], [9.106, 2.862, 16.164], [10.497, 4.168, 15.266], [0.756, 3.884, 22.708], [3.962, 5.144, 15.218], [5.317, 3.978, 17.456], [9.997, 3.411, 17.878], [3.241, 9.129, 20.946], [9.529, 6.088, 18.061], [2.07, 5.412, 17.199], [3.195, 0.574, 16.961], [8.492, 2.134, 20.946], [0.757, 0.382, 22.708], [7.378, 7.383, 21.236], [9.453, 0.974, 15.855], [3.565, 7.38, 22.76], [9.964, 9.132, 22.345], [6.056, 5.609, 18.558], [8.492, 9.135, 20.959], [3.237, 5.631, 20.944], [8.475, 0.084, 17.395], [0.72, 2.132, 20.752], [4.428, 1.543, 18.127], [7.01, 0.269, 19.014], [0.711, 5.635, 20.756], [3.244, 2.13, 20.951], [6.006, 3.887, 22.708], [6.135, 2.261, 18.589], [3.566, 0.379, 22.764], [5.861, 8.891, 18.532], [1.917, 2.324, 16.84], [7.503, 1.993, 17.147], [1.792, 9.525, 16.867], [7.38, 0.384, 21.242], [1.579, 7.439, 18.99], [8.49, 5.634, 20.955], [6.005, 7.377, 22.704], [8.446, 7.227, 16.958], [7.376, 3.884, 21.236], [5.967, 4.33, 15.552], [4.712, 2.131, 22.34], [9.647, 8.829, 17.467], [5.966, 2.137, 20.758], [6.84, 5.927, 16.671], [0.756, 7.383, 22.718], [5.966, 9.127, 20.751], [2.127, 3.88, 21.235], [2.129, 0.38, 21.237], [0.686, 9.894, 13.688], [5.733, 9.544, 13.336], [3.146, 7.488, 16.43], [2.494, 7.667, 11.608], [4.441, 9.494, 17.31], [1.479, 6.026, 14.679], [7.215, 3.502, 12.442], [3.757, 0.758, 15.014]]}, "run_times": ["melt and quench of 2 cells with the learned potential PET-MAD, 64 runs (152 atoms): 2,760 to 8,044 s each on 4 vCPUs (AMD EPYC).", "r²SCAN relaxation, 127 runs (152 atoms): 263 to 1,882 s each on 16 vCPUs (AMD EPYC, Intel Xeon).", "HSE06 single point, 4 runs (152 atoms): 665 to 1,235 s each on 16 vCPUs (AMD EPYC, Intel Xeon)."]}